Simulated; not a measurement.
{"formula": "Sr2BiSbO6", "space_group": "P2_1/c", "property": "band gap", "method": {"name": "HSE06, without phonons or spin–orbit coupling, but for the values that name the coupling", "program": "dft", "known_error": "In our tests on 56 compounds of Tl, Pb or Bi, HSE06 without spin–orbit coupling missed the measured gap by 0.5 eV on average, and was usually too wide."}, "notes": ["The change that spin–orbit coupling makes to the gap is from HSE06 made self-consistent with it.", "In our tests on 16 gaps under 4 eV, HSE06 with the coupling was 0.2 eV narrower than measured on average, and it can be 1 eV narrower in an ionic crystal.", "Coordinates of k are in the reciprocal axes of the conventional cell."], "caution": "The crystal's structure or ground state is in some doubt; see the notes after the results.", "values": {"band_gap_eV": 3.19, "gap_type": "indirect", "valence_top_at": "zone-boundary point k = (0.5, 0.5, −0.5)", "conduction_bottom_at": "zone-boundary point k = (0.5, 0, 0)", "least_direct_gap_eV": 3.98, "least_direct_gap_at": "zone-boundary point k = (0, 0.5, 0.5)", "band_gap_with_spin_orbit_eV": 2.8, "least_direct_gap_with_spin_orbit_eV": 3.39}, "structure": {"cell": {"a": 5.867, "b": 5.999, "c": 10.189, "beta": 124.9}, "sites": [["Sr", "4e", 0.2614, 0.045, 0.7497], ["Bi", "2a", 0, 0, 0], ["Sb", "2d", 0.5, 0, 0.5], ["O", "4e", 0.1774, 0.0343, 0.2713], ["O", "4e", 0.2719, 0.6879, 0.0462], ["O", "4e", 0.3715, 0.2267, 0.0539]], "relaxed_in": "r²SCAN", "starting_structure": "a calculated one from the Alexandria database"}, "ground_state": {"method": "r²SCAN", "program": "dft", "energy_above_hull_meV_per_atom": 5, "band_gap_eV": 2.6, "band_gap_with_spin_orbit_eV": 2.25, "magnetic_order": "none"}, "notes_on_the_results": {"notes": ["The remaining notes are on the crystal's structure and ground state.", "Learned potentials relaxed some other structures of this formula and put them higher, and DFT didn't calculate them, so one may still be lower."]}, "run_times": {"this_property": ["HSE06 single point with band energies, 2 runs (20 atoms): 19 s (18 k-points, bands at 3 k-points) and 30 s (36 k-points, bands at 6 k-points) on 16 vCPUs (AMD EPYC).", "HSE06+SOC single point with band energies (20 atoms, 18 k-points, bands at 3 k-points): 79 s on 32 vCPUs (AMD EPYC).", "Together these used 55 vCPU-minutes."]}}